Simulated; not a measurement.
{"formula": "Sr3CdO4", "space_group": "Cmmm", "property": "relaxed structure and formation energy", "method": {"name": "r²SCAN", "program": "dft", "known_error": "On oxides and halides in our tests, it missed measured formation enthalpies by 0.07 eV per atom and volumes by 1% on average. Its competing phases and elements may have used any of our builds. Put on one zero, their energies agreed within 0.13 meV per atom in nine of ten, but about one magnetic run in fifty ended in another state."}, "notes": ["A learned potential took the relaxation's first steps, and DFT finished it. No distortion of lower symmetry was looked for, except any that an order of spins or orbitals brings, so the crystal may be unstable against one.", "The hull is built from a list of measured and predicted phases of these elements, in the same method. Most of those were relaxed by a learned potential and then loosely by DFT, which in a few left the potential's cell as it was.", "A label such as Sr1 counts that element's sites, in the structure's order.", "The formation energy is relative to fcc Sr (ferromagnetic in r²SCAN, unlike the real metal; the moments lower that metal by about 8 meV per Sr atom), hcp Cd and O₂ molecules.", "The gap in r²SCAN is typically 20 to 30% too narrow, by our tests."], "caution": "Some of these results are doubtful; see the notes after them.", "values": {"formation_energy_eV_per_atom": -2.519, "energy_above_hull_meV_per_atom": 30, "cohesive_energy_eV_per_atom": 4.75, "band_gap_eV": 2.7, "gap_is_direct": false, "least_direct_gap_eV": 2.78, "density_g_per_cm3": 5.69, "volume_Å3_per_atom": 16.04, "magnetic_order": "none", "dimensions_of_bonding": 3, "is_polar": false, "nearest_neighbours_Å": {"Cd–O": 2.48, "Sr–O": 2.52}, "neighbours": {"Sr1": "6 O (2 at 2.54 and 4 at 2.56 Å) [SrO₆ octahedron]", "Sr2": "6 O at 2.52 Å [SrO₆ octahedron]", "Cd": "6 O (4 at 2.48 and 2 at 2.51 Å) [CdO₆ octahedron]", "O1": "2 Cd at 2.48 Å and 4 Sr (2 at 2.52 and 2 at 2.56 Å)", "O2": "1 Cd at 2.51 Å and 5 Sr (4 at 2.52 and 1 at 2.54 Å)"}, "shortest_distances_of_other_pairs_Å": {"Sr–Sr": 3.55, "Sr–Cd": 3.55, "Cd–Cd": 3.58}, "lowest_mixture_of_other_formulas": [{"formula": "SrO", "space_group": "Fm-3m", "share_of_atoms": 0.5, "formation_energy_eV_per_atom": -2.976, "structure_is_from": "the Materials Project"}, {"formula": "SrCdO2", "space_group": "Pnma", "share_of_atoms": 0.5, "formation_energy_eV_per_atom": -2.124, "structure_is_by_analogy": true}], "energy_above_that_mixture_meV_per_atom": 30}, "structure": {"cell": {"a": 7.091, "b": 10.095, "c": 3.584}, "sites": [["Sr", "2a", 0, 0, 0], ["Sr", "4f", 0.25, 0.25, 0.5], ["Cd", "2b", 0.5, 0, 0], ["O", "4h", 0.2579, 0, 0.5], ["O", "4i", 0, 0.2512, 0]], "relaxed_in": "r²SCAN", "before_relaxation": {"source": "a calculated one from the Alexandria database", "space_group": "Cmmm", "cell": {"a": 7.161, "b": 10.223, "c": 3.623}, "sites": [["Sr", "2a", 0, 0, 0], ["Sr", "4f", 0.25, 0.25, 0.5], ["Cd", "2b", 0.5, 0, 0], ["O", "4h", 0.2564, 0, 0.5], ["O", "4i", 0, 0.2489, 0]]}}, "notes_on_the_results": {"notes": ["Through its 6 O, Sr1 shares edges with 10 Sr and 2 Cd, and corners with 6 Cd. Through its 6 O, Sr2 shares edges with 8 Sr and 4 Cd, and corners with 6 Sr (Sr–O–Sr 177 to 179°). Through its 6 O, Cd shares edges with 10 Sr and 2 Cd, and corners with 6 Sr.", "Learned potentials relaxed some other structures of this formula and put them higher, and DFT didn't calculate them, so one may still be lower. The nearest is in space group Pm-3m, and is estimated to lie about 5 meV per atom higher.", "The relaxed crystal is itself among the listed phases, one built by analogy with a form of Ca₃CdO₄.", "No moments survive from a start with parallel spins.", "The band gap is indirect, from the zone-boundary point k = (0.5, 0.5, 0.5) to Γ. The least direct gap lies at Γ. Here k is in the reciprocal axes of the conventional cell."]}, "run_times": {"relaxation_and_ground_state": ["The learned potential PET-MAD, first guess at the structure, which DFT may not use (8 atoms): 11 s on 4 vCPUs (AMD EPYC).", "r²SCAN single point, 2 runs (8 atoms): 12 s (80 k-points, spin-polarised) and 12 s (324 k-points) on 4 vCPUs (Intel Xeon).", "r²SCAN relaxation (8 atoms, 80 k-points, 5 steps): 6 s on 4 vCPUs (Intel Xeon).", "r²SCAN single point with band energies, 2 runs (8 atoms, 80 k-points): 12 s (bands at 54 k-points) and 13 s (bands at 86 k-points) on 4 vCPUs (Intel Xeon).", "Together these used 4.4 vCPU-minutes."]}}